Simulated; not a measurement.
{"guest": "Si", "face": "NiAl(110)", "about": "Si on the face and between the atoms under it. That bears on whether it gathers at the face of a growing film of NiAl, or is buried in it. The face was cut from the crystal with a = 2.88 Å, with Al and Ni outermost.", "coverage": "1 Si atom in the cell, or 1.4 on each nm²", "method": "Plane-wave PAW DFT in VASP 6.6.1, with its usual datasets at 450 eV. rev-vdW-DF2 made the structures, from the proposals of the learned potential PET-MAD. RPBE, BEEF-vdW and r²SCAN+rVV10 are single points on those, with all lengths scaled to each one's own lattice. The face is an ideal one, in a small cell with no other defect, and energies are electronic unless they say otherwise. The slab is Al36Ni36, 10.3 Å thick with its lowest 24 atoms held, in a cell of 0.70 nm² by 23.7 Å. Its k-mesh is 3×3 for structures and 4×4 shifted for energies, which are extrapolated from a Gaussian smearing of 0.2 eV, and have a dipole correction. The slab's runs have no spin, and each state was tested for a magnet from one start in rev-vdW-DF2. Against rev-vdW-DF2's, lengths are +1.3% in RPBE, +0.7% in BEEF-vdW, -0.7% in r²SCAN+rVV10. A depth is measured from the surface that a ball of radius 4 Å traces as it rolls over the film's nuclei. An atom is on the face where that is negative, shallow down to 2.15 Å, and deep from there to 4.3 Å.", "search": "PET-MAD relaxed 119 starts of the atom, on the face and under it, and found 8 minima that leave the other atoms on their sites. DFT relaxed the lowest few of each zone, and also started in up to three shallow holes where PET-MAD has no minimum. A zone's state is the lowest that ended there. Any structure in which whole planes of the film had slid was set aside, even if lower, since these values are for the unfaulted film. PET-MAD then tried 96 bands between near minima, and 48 pushes of the atom. A top is the highest saddle that DFT converged on the lowest route that was found between two states, and was followed down on both sides. A route may begin at any site on the face whose depth is less than −0.8 Å, since moves along the face are taken to be easier. A lower state or route may exist, and a hop this near the face needn't have the bulk's barrier. Last, as a test, each buried state with a film atom over 0.6 Å off its clean site was shaken at random, by about 0.08 Å an atom, and relaxed again. One such shake can miss an unstable state.", "known_errors": ["Our check against measurements, mostly quoted ones, had only lone atoms in pure metals, with no halogen and only two on a lattice site. It added the interstitials' zero-point energies. For the deepest H's energy against the enthalpy of solution in the bulk, in 14 cases (H), rev-vdW-DF2 was off by a mean 0.11 eV (24% of their mean size), and by 21% in the changes between them, which met our mark. The first figure is 42% in RPBE, 52% in BEEF-vdW and 23% in r²SCAN+rVV10. For the face's state against the deepest, beside the enthalpy of segregation, in 15 cases (C, S, Si and H), rev-vdW-DF2 was off by a mean 0.29 eV (23% of their mean size), and by 56% in the changes between them, which missed our mark. The first figure is 25% in RPBE, 25% in BEEF-vdW and 30% in r²SCAN+rVV10. Those on a lattice site were off by 0.70 eV (50%) and 0.75 eV (79%), against measurements that we had marked beforehand as weak.", "For the barriers against measured ones, most of which are of diffusion in the bulk and were set beside the inner hop's, in 15 cases (C, H, N and O), rev-vdW-DF2 was off by a mean 0.24 eV (18% of their mean size), and by 34% in the changes between them, which missed our mark. The first figure is 17% in RPBE, 19% in BEEF-vdW and 19% in r²SCAN+rVV10.", "In random samples, the differences between a case's states and tops moved by a mean 0.01 eV (1% of their mean size) and at most 0.10 eV, in 174 cases, with two more k-points each way in rev-vdW-DF2. Lone atoms' formation energies then moved by a mean 0.01 eV (1% of their mean size) and at most 0.14 eV, in 171 cases. The Bader charges' grid wasn't tested.", "Our DFT code, a second code with its own datasets, differed on the energies between states and tops by a mean 0.02 eV (1% of their mean size) and at most 0.14 eV, in 122 cases, and in r²SCAN+rVV10 by a mean 0.02 eV (1% of their mean size) and at most 0.15 eV, in 122 cases. It didn't repeat the formation energies.", "On lattice sites, a larger slab moved those differences in rev-vdW-DF2 by a mean 0.11 eV (13% of their mean size) and at most 0.53 eV, in 18 cases, and the formation energies by a mean 0.09 eV (5% of their mean size) and at most 0.59 eV, in 20 cases.", "Between the atoms, a larger slab moved those differences in rev-vdW-DF2 by a mean 0.08 eV (4% of their mean size) and at most 0.37 eV, in 9 cases, and the formation energies by a mean 0.05 eV (4% of their mean size) and at most 0.20 eV, in 9 cases.", "With three times the starts, on the same potential, 1 of 119 states and 1 of 15 tops were new or over 0.05 eV lower."], "states": {"on the face": {"formation_energy_eV": {"from": "solid Si", "rev-vdW-DF2": 0.28, "RPBE": 0.29, "BEEF-vdW": 0.35, "r²SCAN+rVV10": 0.31, "range": "0.07 eV, 23% of their mean size", "signs": "agree"}, "in_rev-vdW-DF2": {"depth_Å": -2.0, "height_over_the_clean_face's_outermost_atoms_Å": 1.64, "nearest_neighbours_Å": {"Ni": [2.27, 2.27], "Al": [2.68, 2.68]}, "bader_charge_e": -0.11, "largest_move_of_a_film_atom_Å": 0.12, "strain_energy_of_the_film_without_its_guests_on_the_structures_mesh_eV": 0.11, "wavenumbers_cm-1": "145 192 272", "it_and_its_neighbours_Å": "Si 0.00 0.00 1.64; Ni -0.49 1.40 -0.08; Ni 0.49 -1.40 -0.08; Al -1.98 -0.70 -0.02; Al 1.98 0.70 -0.02"}}, "shallow": "No minimum was found that leaves the other atoms on their sites. DFT's starts there ended 4 with one of the film's atoms moved by over 1.5 Å. The lowest structure at that depth, with one of the film's atoms moved by over 1.5 Å, lies +0.11 eV from the state on the face, in rev-vdW-DF2 on the structures' mesh.", "deep": {"formation_energy_eV": {"from": "solid Si", "rev-vdW-DF2": 4.17, "RPBE": 3.96, "BEEF-vdW": 4.16, "r²SCAN+rVV10": 4.68, "range": "0.72 eV, 17% of their mean size", "signs": "agree"}, "energy_over_that_on_the_face_eV": {"rev-vdW-DF2": 3.88, "RPBE": 3.67, "BEEF-vdW": 3.81, "r²SCAN+rVV10": 4.37, "range": "0.70 eV, 18% of their mean size", "signs": "agree"}, "in_rev-vdW-DF2": {"depth_Å": 4.2, "height_over_the_clean_face's_outermost_atoms_Å": -4.31, "nearest_neighbours_Å": {"Ni": [2.06, 2.29, 2.3, 2.49], "Al": [2.29, 2.4]}, "bader_charge_e": -0.62, "largest_move_of_a_film_atom_Å": 1.15, "strain_energy_of_the_film_without_its_guests_on_the_structures_mesh_eV": 4.2, "wavenumbers_cm-1": "304 342 492", "it_and_its_neighbours_Å": "Si 0.00 0.00 -4.31; Ni -1.59 1.03 -3.51; Ni 0.23 -2.26 -4.07; Al 2.24 -0.36 -3.98; Ni 1.03 0.96 -6.13; Al -0.50 -1.13 -6.37; Ni 1.01 1.01 -2.27"}}}, "barriers": {"rates": "By transition-state theory for one atom, at kT/h over the highest in free energy of the top and the two states, with no tunnelling or count of equivalent paths. Only that atom vibrates, harmonically and as in rev-vdW-DF2, with modes under 50 cm⁻¹ raised to that. At a top it has the two modes across its own motion.", "°C": [200, 300, 400], "from the face to the deep state": {"route": "PET-MAD's route has 5 saddles, of which DFT tried the highest 3. DFT tried the tops of 3 routes.", "inward": {"barrier_eV": {"rev-vdW-DF2": 3.96, "RPBE": 3.73, "BEEF-vdW": 3.88, "r²SCAN+rVV10": 4.44, "range": "0.71 eV, 18% of their mean size"}, "rev-vdW-DF2_zero_point_change_to_the_top_eV": 0.01, "rev-vdW-DF2_prefactor_at_300_°C_per_s": "1.7e+12", "log10_rate_constant_per_s": {"rev-vdW-DF2": [-30.0, -22.7, -17.5], "RPBE": [-27.6, -20.7, -15.8], "BEEF-vdW": [-29.2, -22.0, -16.9], "r²SCAN+rVV10": [-35.2, -26.9, -21.1], "range": [7.6, 6.2, 5.3]}}, "outward": {"no_single_barrier_or_rate": "In rev-vdW-DF2 on the structures' mesh, the route passes a minimum 3.70 eV under this state, at a depth of 1.6 Å, from which it has to climb 2.83 eV. That minimum would hold the atom, and the top's height wouldn't give the time that this way takes.", "top_over_this_state_eV": {"rev-vdW-DF2": 0.07, "RPBE": 0.06, "BEEF-vdW": 0.06, "r²SCAN+rVV10": 0.08, "range": "0.02 eV, of values near zero"}}, "top_in_rev-vdW-DF2": {"depth_Å": 3.94, "height_over_the_clean_face's_outermost_atoms_Å": -4.11, "nearest_neighbours_Å": {"Ni": [2.08, 2.2, 2.38, 2.4], "Al": [2.25, 2.45]}, "bader_charge_e": -0.49, "largest_move_of_a_film_atom_Å": 0.97, "strain_energy_of_the_film_without_its_guests_on_the_structures_mesh_eV": 4.27, "wavenumbers_cm-1": "362 446", "it_and_its_neighbours_Å": "Si 0.00 0.00 -4.11; Ni -1.71 1.14 -3.79; Ni -0.05 -2.20 -4.17; Al 2.25 0.11 -4.04; Ni 0.71 1.29 -2.24; Ni 0.89 1.20 -5.99; Al -0.65 -0.79 -6.34"}, "minima_on_its_two_sides_in_rev-vdW-DF2": {"outer": {"is": "deep", "depth_Å": 3.76, "eV_against_the_top_on_the_structures_mesh": -0.02}, "inner": {"is": "deep", "depth_Å": 4.21, "eV_against_the_top_on_the_structures_mesh": -0.09}}}}, "doubts": ["Some of these results are doubtful; see the notes after them."], "notes_on_the_results": {"doubts": ["The deep state isn't the lowest that was found. A structure with one of the film's atoms moved by over 1.5 Å lies 1.70 eV lower, in rev-vdW-DF2 on the structures' mesh, and such structures weren't sought for themselves."]}, "run_times": ["rev-vdW-DF2 single points on a crystal at several volumes in VASP, 2 runs (2 atoms): 381 to 395 s each on 16 vCPUs (AMD EPYC).", "RPBE single points on a crystal at several volumes in VASP, 2 runs (2 atoms): 23 to 28 s each on 16 vCPUs (AMD EPYC).", "BEEF-vdW single points on a crystal at several volumes in VASP, 2 runs (2 atoms): 385 to 395 s each on 16 vCPUs (AMD EPYC).", "r²SCAN+rVV10 single points on a crystal at several volumes in VASP, 2 runs (2 atoms): 86 to 367 s each on 16 vCPUs (AMD EPYC).", "a search with the learned potential PET-MAD, 5 runs (72 to 73 atoms): 21 to 9,120 s each on 16 vCPUs (AMD EPYC, Intel Xeon).", "rev-vdW-DF2 relaxation of a slab in VASP, with the learned potential PET-MAD choosing the steps, 14 runs (72 to 73 atoms): 391 to 3,472 s each on 16 vCPUs (AMD EPYC, Intel Xeon).", "rev-vdW-DF2 single point on a slab in VASP, with Bader's charges by critic2, 4 runs (72 to 73 atoms): 430 to 583 s each on 16 vCPUs (AMD EPYC, Intel Xeon).", "RPBE, BEEF-vdW and r²SCAN+rVV10 single points on a slab in VASP, 4 runs (72 to 73 atoms): 2,386 to 4,141 s each on 16 vCPUs (AMD EPYC, Intel Xeon).", "rev-vdW-DF2 test for spin in VASP (72 atoms): 1,270 s on 16 vCPUs (AMD EPYC).", "rev-vdW-DF2 test for spin, force constants of a guest, and single point without it in VASP, 3 runs (73 atoms): 1,630 to 4,260 s each on 16 vCPUs (AMD EPYC).", "rev-vdW-DF2 search for a saddle in VASP, with the learned potential PET-MAD choosing the steps, 5 runs (73 atoms): 1,169 to 2,421 s each on 16 vCPUs (AMD EPYC, Intel Xeon).", "rev-vdW-DF2 relaxations from a saddle's two sides in VASP, with the learned potential PET-MAD choosing the steps, 2 runs (73 atoms): 1,501 to 2,102 s each on 16 vCPUs (AMD EPYC, Intel Xeon).", "rev-vdW-DF2 band between two minima in VASP, with the learned potential PET-MAD choosing the steps (73 atoms): 5,736 s on 32 vCPUs (AMD EPYC)."]}